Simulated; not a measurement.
{"formula": "Sr2MnNpS6", "space_group": "P2_1/c", "property": "relaxed structure and formation energy", "method": {"name": "r²SCAN", "program": "dft", "known_error": "On compounds of Pa to Cm in our tests, with or without rVV10, it missed over 50 measured formation enthalpies by 0.07 to 0.08 eV per atom and 147 volumes by 2.2% on average."}, "notes": ["A learned potential took the relaxation's first steps, and DFT finished it. No distortion of lower symmetry was looked for, except any that an order of spins or orbitals brings, so the crystal may be unstable against one.", "The values with spin–orbit coupling rest on a further run, with no atom moved and the spins started along c. All the others leave it out. With Pa to Cm we haven't tested the coupling's effect on the formation energy against measurement, and it can differ much between functionals and between programs.", "The hull is built from a list of measured and predicted phases of these elements, in the same method. Most of those were relaxed by a learned potential and then loosely by DFT, which in a few left the potential's cell as it was.", "In our tests the cohesive energies of 22 transition metals missed by 0.4 eV per atom on average, and a compound carries its elements' errors in proportion.", "In our tests the cohesive energies of Th to Cm missed by up to 1 eV per atom.", "A label such as S1 counts that element's sites, in the structure's order.", "Our list of phases has no other structure of this formula, so none was compared.", "A partly filled 5f shell has several states in r²SCAN, and a calculation can end in one that is up to 0.1 eV per atom above the lowest, with another gap and another ranking of the magnetic orders.", "The moments on neptunium are the spins alone, without the orbital moment, which opposes the spin and is usually as large or larger. The real moments on neptunium, and their order, may be quite different, or they may vanish.", "Neptunium has no stable isotope, so this crystal is radioactive.", "r²SCAN can give a metal moments that are too large, or that the real one lacks, and can choose the wrong order."], "caution": "Some of these results are doubtful; see the notes after them.", "structure": {"cell": {"a": 6.747, "b": 7.104, "c": 11.769, "beta": 124.31}, "sites": [["Sr", "4e", 0.2246, 0.0748, 0.7472], ["Mn", "2a", 0, 0, 0], ["Np", "2d", 0.5, 0, 0.5], ["S", "4e", 0.1479, 0.2031, 0.455], ["S", "4e", 0.2545, 0.6956, 0.4555], ["S", "4e", 0.3323, 0.0149, 0.2437]], "relaxed_in": "r²SCAN", "before_relaxation": {"source": "a calculated one from the Alexandria database", "space_group": "P2_1/c", "cell": {"a": 6.753, "b": 7.104, "c": 11.76, "beta": 124.33}, "sites": [["Sr", "4e", 0.2245, 0.0737, 0.7466], ["Mn", "2a", 0, 0, 0], ["Np", "2d", 0.5, 0, 0.5], ["S", "4e", 0.1491, 0.205, 0.4554], ["S", "4e", 0.2535, 0.6956, 0.4562], ["S", "4e", 0.3301, 0.0147, 0.2428]]}}, "values": {"formation_energy_eV_per_atom": -1.736, "energy_above_hull_meV_per_atom": 58, "cohesive_energy_eV_per_atom": 4.63, "band_gap_eV": 0.0, "states_at_fermi_level_per_eV_per_atom": 0.05, "unenhanced_sommerfeld_coefficient_mJ_per_K2_per_mol_of_atoms": 0.11, "density_g_per_cm3": 4.7, "volume_Å3_per_atom": 23.3, "magnetic_order": "ferromagnetic", "kind_of_order_is_decided_in_this_method": true, "net_moment_μB_per_formula_unit": 6.0, "formation_energy_with_spin_orbit_eV_per_atom": -1.747, "band_gap_with_spin_orbit_eV": 0.0, "states_at_fermi_level_with_spin_orbit_per_eV_per_atom": 0.04, "dimensions_of_bonding": 3, "is_polar": false, "nearest_neighbours_Å": {"Mn–S": 2.45, "Np–S": 2.56, "Sr–S": 3.0}, "neighbours": {"Sr": "8 S at 3.00 to 3.39 Å [1 more S at 3.87 Å]", "Mn": "6 S (2 at 2.45, 2 at 2.48 and 2 at 2.51 Å) [MnS₆ octahedron]", "Np": "6 S (2 at 2.56, 2 at 2.57 and 2 at 2.59 Å) [NpS₆ octahedron]", "S1": "1 Mn at 2.51 Å, 1 Np at 2.57 Å and 3 Sr (1 at 3.02, 1 at 3.19 and 1 at 3.30 Å)", "S2": "1 Mn at 2.48 Å, 1 Np at 2.59 Å and 3 Sr (1 at 3.03, 1 at 3.18 and 1 at 3.39 Å)", "S3": "1 Mn at 2.45 Å, 1 Np at 2.56 Å and 2 Sr at 3.00 and 3.01 Å"}, "shortest_distances_of_other_pairs_Å": {"Sr–Mn": 3.86, "Sr–Np": 3.9}, "lowest_mixture_of_other_formulas": [{"formula": "SrNp2S5", "space_group": "P2_1/c", "share_of_atoms": 0.4, "formation_energy_eV_per_atom": -2.049, "structure_is_by_analogy": true}, {"formula": "MnS2", "space_group": "P-3m1", "share_of_atoms": 0.3, "formation_energy_eV_per_atom": -0.782, "structure_is_by_analogy": true}, {"formula": "SrS", "space_group": "Fm-3m", "share_of_atoms": 0.3, "formation_energy_eV_per_atom": -2.464, "structure_is_from": "the Materials Project"}], "energy_above_that_mixture_meV_per_atom": 58}, "notes_on_the_results": {"notes": ["The states at the Fermi level are averaged over about 0.1 eV. Its bands overlap so little that this average may be what gives it most of them, so they and the Sommerfeld coefficient are only rough.", "Through its 8 S, Sr shares faces with 1 Mn and 1 Np, edges with 4 Sr, 2 Mn and 2 Np, and corners with 6 Sr, 1 Mn and 1 Np. Through its 6 S, Mn shares faces with 2 Sr, edges with 4 Sr, and corners with 2 Sr and 6 Np. Through its 6 S, Np shares faces with 2 Sr, edges with 4 Sr, and corners with 2 Sr and 6 Mn.", "The formation energy is relative to fcc Sr (ferromagnetic in r²SCAN, unlike the real metal; the moments lower that metal by about 8 meV per Sr atom), antiferromagnetic δ-Mn (lower in r²SCAN than its usual form), α-Np and orthorhombic S₈.", "It has no gap, as the valence and conduction bands overlap, by at least 0.11 eV. r²SCAN puts the filled 5f levels of neptunium too high and the empty ones too low, which can close a gap, and then makes its magnetic order unreliable.", "With spin–orbit coupling it has no gap, as the valence and conduction bands, of both spins together, overlap by at least 0.02 eV. Without it there is none, as they overlap by at least 0.11 eV. The two overlaps come from different k-points, so a change in them needn't all be the coupling's.", "Its bands, in r²SCAN, touch or overlap only slightly, and that functional can close a real gap."]}, "run_times": {"relaxation_and_ground_state": ["The learned potential PET-OMat, first guess at the structure, which DFT may not use (20 atoms): 13 s on 4 vCPUs (Intel Xeon).", "r²SCAN single point (20 atoms, 24 k-points, spin-polarised): 1.8 min on 4 vCPUs (Intel Xeon).", "r²SCAN single point, 32 runs (spin-polarised): from 20 s (20 atoms, 96 k-points, light settings) to 26 min (40 atoms, 50 k-points, light settings) on 16 vCPUs, summing to 1.9 h.", "r²SCAN single point (40 atoms, 48 k-points, spin-polarised, light settings): 9.4 min on 32 vCPUs (Intel Xeon).", "r²SCAN relaxation, 2 runs (20 atoms, spin-polarised): 1.9 min (96 k-points, 6 steps) and 5.4 min (90 k-points, 11 steps) on 16 vCPUs (AMD EPYC).", "r²SCAN single point with band energies, 4 runs (20 atoms, 200 k-points, spin-polarised): from 2.0 min (bands at 34 k-points) to 5.7 min (bands at 164 k-points) on 16 vCPUs (Intel Xeon), summing to 14 min.", "r²SCAN single point with density of states (20 atoms, 54 k-points, 432-point k-mesh for the density of states, spin-polarised): 1.9 min on 16 vCPUs (Intel Xeon).", "r²SCAN+SOC single point with density of states (20 atoms, 54 k-points, 432-point k-mesh for the density of states): 5.8 min on 16 vCPUs (AMD EPYC).", "r²SCAN+SOC single point with band energies (20 atoms, 54 k-points, bands at 18 k-points): 9.2 min on 16 vCPUs (Intel Xeon).", "Together these used 46 vCPU-hours."]}}